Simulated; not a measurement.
{"material": "Fddd TiSi₂(111) on P6₃/mmc Pt₂Si₃(10-10)", "family": "joints between two conductors", "design": {"substrate": "Pt2Si3", "film": "TiSi2", "fit": 1}, "method": "One abrupt interface between two stoichiometric slabs in vacuum, at 0 K, with the film strained to the substrate. Indices are on the axes of each space group's standard setting. Each crystal was relaxed beforehand in r²SCAN+rVV10 in VASP. The learned potential PET-MAD ranked its faces and endings, and with D3 chose the arrangement, and but for magnetic metals and some other magnets set the film's thinning and inner displacements and each slab's far face, which DFT holds as they are. r²SCAN+rVV10 in our DFT code (PAW, 480 eV, dipole correction) relaxed up to 6 Å on each side of the interface, and the same atoms of each slab alone, for up to three pairs of endings. The values are those of the pair with the highest work of separation less the cost of its two cuts, which is the potential's less what the bare slabs gain in DFT.", "check_against_measurements": {"summary": "The works were compared with published values for 30 pairs. The 6 pairs of solid elements, whose values rest on estimated surface energies, were 0.27 J/m² off (root mean square), but the 24 of a metal on a carbide, nitride or boride, mostly measured as liquid drops and then raised by 28% (the median by which the solid metals' calculated surface energies exceed their liquids' measured surface tensions), were 1.3 J/m² too high on average, and their differences hardly beat predicting none (1.15 against 1.26 J/m²). The work functions of 41 faces, nearly all of elements, were 0.31 eV off, and 0.11 eV too low on average. Works between other compounds, and the distance, are unchecked. About a fifth of the library was added after this comparison: most of its magnets, ordered alloys and semimetals, every crystal of over 24 atoms, and those with Pr, Nd or a noble gas.", "properties": {"work of separation": {"bar": "missed, with an error in a change of 1.18 J/m², against a bar of 0.45 and 1.44 for predicting no change", "least_change_taken_as_resolved": "1.45 J/m²"}, "contact potential": {"bar": "missed, with an error in a change of 0.41 eV, against a bar of 0.30 and 0.82 for predicting no change", "least_change_taken_as_resolved": "0.45 eV"}}}, "warnings": ["Nothing tests how far the two crystals would react in time, or whether this interface could be grown. Other faces, endings or oxygen contents can give very different values."], "caution": "Some of these results are doubtful; see the notes after them.", "substrate": {"formula": "Pt2Si3", "space_group": "P6_3/mmc", "lattice_lengths_A": [3.903, 3.903, 12.003], "face": "(10-10)", "cells_in_the_ending": 1, "outer_planes_before_relaxing": "Si, Pt₂Si₂ at 1.1 Å, Pt₂Si₂ at 2.3 Å (the cut goes through a plane of Si₂, and leaves it partly filled, with Si)", "on_the_relaxed_bare_face": "each element's outermost atom lies at a depth of 0.0 Å for Si and 0.8 Å for Pt", "bare_work_function_eV": 4.97}, "film": {"formula": "TiSi2", "space_group": "Fddd", "lattice_lengths_A": [4.777, 8.226, 8.508], "face": "(111)", "cells_in_the_ending": 1, "outer_planes_before_relaxing": "Si, Si at 0.9 Å, Ti at 1.3 Å, Ti at 2.2 Å (the cut goes through a plane of Si₂, and leaves it partly filled, with Si)", "on_the_relaxed_bare_face": "each element's outermost atom lies at a depth of 0.0 Å for Si and 0.9 Å for Ti", "note": "The lattice lengths are the unstrained crystal's, and the bare levels the strained film's.", "bare_work_function_eV": 4.58}, "fit": "4 cells of TiSi₂(111) on 2 of Pt₂Si₃(10-10), with [2-1-1] along [1-210], in 93.7 Å² and 176 atoms; the film is strained by +3.5% and +0.6% in the plane and −0.4% along its normal", "values": {"work_of_separation_J_per_m2": 2.23, "shortest_distance_across_A": 2.37, "contact_potential_eV": -0.39}, "standard_errors": {}, "definitions": {"work_of_separation_J_per_m2": "The energy to part the interface into two relaxed slabs, with the film still strained.", "shortest_distance_across_A": "The shortest distance between an atom of the substrate and one of the film.", "contact_potential_eV": "The film's work function less the substrate's, on the bare faces that join."}, "search": ["the learned potential PET-MAD, with D3's dispersion, relaxed 32 placings, and has a work of separation of 2.42 J/m² for this one", "Pt₂Si₃ ends, before relaxing and in one cell of its face, in Si, Pt₂Si₂ at 1.1 Å, Pt₂Si₂ at 2.3 Å (the cut goes through a plane of Si₂, and leaves it partly filled, with Si)", "TiSi₂ ends, before relaxing and in one cell of its face, in Si, Si at 0.9 Å, Ti at 1.3 Å, Ti at 2.2 Å (the cut goes through a plane of Si₂, and leaves it partly filled, with Si)"], "other_endings": [], "bonding": "shortest distance across 2.37 Å (Si–Pt, the film's atom first); contacts within 1.17 times their covalent radii and 0.7 Å of both atoms' shortest: Si–Pt 8.5 per nm² at 2.37–2.65 Å, Si–Si 9.6 per nm² at 2.41–2.58 Å, Ti–Si 9.6 per nm² at 2.52–2.91 Å, Ti–Pt 4.3 per nm² at 2.80–3.32 Å", "structure": {"cell_A": [[7.805, 0.0, 0.0], [0.0, 12.003, 0.0], [0.0, 0.0, 40.32]], "symbols": "Si Pt Pt Si Si Pt Pt Si Si Si Si Pt Pt Si Si Pt Pt Si Si Si Si Pt Pt Si Si Pt Pt Si Si Si Si Pt Pt Si Si Pt Pt Si Si Si Si Pt Pt Si Si Pt Pt Si Si Si Si Pt Pt Si Si Pt Pt Si Si Si Si Pt Pt Si Si Pt Pt Si Si Si Si Pt Pt Si Si Pt Pt Si Si Si Si Si Ti Ti Si Si Si Si Ti Ti Si Si Si Si Ti Ti Si Si Si Si Ti Ti Si Si Si Si Ti Ti Si Si Si Si Ti Ti Si Si Si Si Ti Ti Si Si Si Si Ti Ti Si Si Si Si Ti Ti Si Si Si Si Ti Ti Si Si Si Si Ti Ti Si Si Si Si Ti Ti Si Si Si Si Ti Ti Si Si Si Si Ti Ti Si Si Si Si Ti Ti Si Si Si Si Ti Ti Si Si", "substrate_atoms": 80, "positions_from_the_learned_potential_A": [[3.9, 9.01, 6.55], [1.95, 10.37, 7.26], [1.95, 7.65, 7.26], [1.95, 5.26, 7.29], [1.95, 0.76, 7.29], [7.8, 1.65, 8.37], [7.8, 4.37, 8.37], [7.8, 6.77, 8.36], [7.8, 11.25, 8.36], [1.95, 9.0, 9.51], [1.95, 3.01, 9.39], [3.9, 10.36, 10.59], [3.9, 7.65, 10.6], [3.9, 5.22, 10.6], [3.9, 0.78, 10.6], [1.95, 1.64, 11.71], [1.95, 4.36, 11.71], [1.95, 6.78, 11.71], [1.95, 11.23, 11.71], [3.9, 9.0, 12.84], [3.9, 3.0, 12.84], [1.96, 10.31, 14.12], [1.96, 7.62, 13.91], [1.98, 5.23, 13.91], [1.99, 0.72, 13.96], [0.11, 1.58, 15.2], [7.74, 4.38, 14.92], [7.77, 6.78, 14.94], [0.05, 11.11, 15.35], [1.82, 8.71, 16.18], [1.83, 3.71, 16.17], [4.19, 10.55, 17.52], [3.68, 7.84, 17.56], [3.47, 5.51, 17.34], [4.01, 0.91, 17.16], [1.88, 1.91, 17.64], [1.67, 4.66, 18.61], [0.22, 8.38, 19.4], [2.04, 10.68, 18.67], [0.34, 2.64, 19.51], [7.8, 9.01, 6.55], [5.85, 10.37, 7.26], [5.85, 7.65, 7.26], [5.85, 5.26, 7.29], [5.85, 0.76, 7.29], [3.9, 1.65, 8.37], [3.9, 4.37, 8.37], [3.9, 6.77, 8.36], [3.9, 11.25, 8.36], [5.86, 9.0, 9.51], [5.85, 3.01, 9.39], [7.8, 10.36, 10.59], [0.0, 7.65, 10.6], [0.0, 5.22, 10.6], [7.8, 0.78, 10.6], [5.85, 1.64, 11.71], [5.85, 4.36, 11.71], [5.85, 6.78, 11.71], [5.85, 11.23, 11.71], [7.81, 9.0, 12.84], [7.81, 3.0, 12.84], [5.93, 10.41, 14.02], [5.81, 7.72, 13.95], [5.75, 5.31, 13.91], [6.04, 0.77, 13.94], [4.05, 1.65, 14.9], [3.87, 4.51, 15.15], [3.88, 6.99, 15.21], [3.94, 11.19, 15.16], [5.74, 9.13, 16.25], [5.91, 2.67, 16.11], [7.63, 10.36, 17.77], [7.57, 7.72, 17.1], [7.67, 5.34, 17.22], [7.65, 0.68, 17.46], [5.86, 1.76, 18.62], [5.49, 4.43, 17.69], [5.72, 6.83, 18.48], [4.52, 11.85, 19.53], [3.7, 3.09, 18.78], [4.23, 3.82, 33.77], [0.21, 3.17, 33.22], [6.44, 11.08, 32.9], [5.72, 2.0, 32.09], [0.32, 1.06, 31.46], [7.33, 4.03, 30.76], [5.72, 11.96, 30.48], [4.96, 2.87, 29.51], [7.33, 1.96, 29.21], [6.58, 10.89, 28.29], [5.03, 0.92, 27.98], [0.36, 0.91, 27.06], [6.56, 2.83, 26.78], [5.79, 11.82, 25.85], [4.24, 1.85, 25.54], [7.41, 1.79, 24.62], [5.87, 3.84, 24.36], [5.12, 0.82, 23.39], [7.4, 11.69, 23.11], [6.61, 2.74, 22.28], [1.18, 1.78, 21.88], [4.31, 1.83, 21.04], [6.69, 0.79, 20.8], [6.06, 3.91, 19.93], [4.23, 9.82, 33.77], [0.21, 9.17, 33.22], [6.44, 5.08, 32.9], [5.72, 8.0, 32.09], [0.32, 7.06, 31.46], [7.33, 10.03, 30.76], [5.72, 5.95, 30.48], [4.96, 8.87, 29.51], [7.33, 7.96, 29.21], [6.58, 4.89, 28.29], [5.03, 6.92, 27.98], [0.36, 6.91, 27.06], [6.56, 8.83, 26.78], [5.79, 5.82, 25.85], [4.24, 7.85, 25.54], [7.41, 7.84, 24.59], [5.86, 9.86, 24.27], [5.11, 6.87, 23.38], [7.36, 5.74, 23.18], [6.57, 8.74, 22.12], [1.12, 7.76, 21.75], [4.33, 7.77, 20.81], [6.57, 6.62, 20.75], [5.73, 9.75, 19.54], [0.33, 6.82, 33.77], [4.12, 6.17, 33.22], [2.53, 2.08, 32.9], [1.82, 5.0, 32.09], [4.22, 4.06, 31.46], [3.42, 7.03, 30.76], [1.81, 2.95, 30.48], [1.06, 5.87, 29.51], [3.42, 4.96, 29.21], [2.67, 1.89, 28.29], [1.13, 3.92, 27.98], [4.26, 3.91, 27.06], [2.65, 5.83, 26.78], [1.89, 2.82, 25.85], [0.34, 4.85, 25.54], [3.51, 4.85, 24.6], [1.94, 6.86, 24.27], [1.22, 3.85, 23.41], [3.46, 2.73, 23.21], [2.77, 5.88, 22.08], [5.05, 4.75, 22.03], [0.41, 4.71, 21.06], [2.74, 3.79, 20.89], [2.2, 6.9, 19.44], [0.33, 0.82, 33.77], [4.12, 0.17, 33.22], [2.53, 8.08, 32.9], [1.82, 11.0, 32.09], [4.22, 10.06, 31.46], [3.42, 1.03, 30.76], [1.81, 8.96, 30.48], [1.06, 11.87, 29.51], [3.42, 10.96, 29.21], [2.67, 7.89, 28.29], [1.13, 9.92, 27.98], [4.26, 9.91, 27.06], [2.65, 11.83, 26.78], [1.89, 8.82, 25.85], [0.34, 10.85, 25.54], [3.49, 10.8, 24.61], [1.96, 0.84, 24.32], [1.21, 9.81, 23.33], [3.51, 8.72, 23.1], [2.72, 11.75, 22.24], [5.1, 10.79, 21.83], [0.44, 10.72, 20.83], [2.76, 9.71, 20.82], [2.18, 0.79, 19.81]], "relaxed_positions_A": [[3.9, 9.01, 6.55], [1.95, 10.37, 7.26], [1.95, 7.65, 7.26], [1.95, 5.26, 7.29], [1.95, 0.76, 7.29], [7.8, 1.65, 8.37], [7.8, 4.37, 8.37], [7.8, 6.77, 8.36], [7.8, 11.25, 8.36], [1.95, 9.0, 9.51], [1.95, 3.01, 9.39], [3.9, 10.36, 10.59], [3.9, 7.65, 10.6], [3.9, 5.22, 10.6], [3.9, 0.78, 10.6], [1.95, 1.64, 11.71], [1.95, 4.36, 11.71], [1.95, 6.78, 11.71], [1.95, 11.23, 11.71], [3.9, 9.0, 12.84], [3.9, 3.0, 12.84], [2.0, 10.31, 14.13], [1.94, 7.63, 13.93], [2.0, 5.25, 13.91], [2.03, 0.73, 13.95], [0.13, 1.59, 15.17], [7.77, 4.37, 14.9], [7.76, 6.77, 14.99], [0.09, 11.16, 15.3], [1.81, 8.73, 16.24], [1.84, 3.7, 16.21], [4.31, 10.52, 17.56], [3.64, 7.79, 17.59], [3.5, 5.48, 17.37], [4.0, 0.86, 17.15], [1.9, 1.89, 17.66], [1.69, 4.61, 18.62], [0.08, 8.52, 19.43], [2.16, 10.69, 18.75], [0.34, 2.62, 19.55], [7.8, 9.01, 6.55], [5.85, 10.37, 7.26], [5.85, 7.65, 7.26], [5.85, 5.26, 7.29], [5.85, 0.76, 7.29], [3.9, 1.65, 8.37], [3.9, 4.37, 8.37], [3.9, 6.77, 8.36], [3.9, 11.25, 8.36], [5.86, 9.0, 9.51], [5.85, 3.01, 9.39], [7.8, 10.36, 10.59], [0.0, 7.65, 10.6], [0.0, 5.22, 10.6], [7.8, 0.78, 10.6], [5.85, 1.64, 11.71], [5.85, 4.36, 11.71], [5.85, 6.78, 11.71], [5.85, 11.23, 11.71], [7.81, 9.0, 12.84], [7.81, 3.0, 12.84], [5.97, 10.42, 14.0], [5.79, 7.72, 13.98], [5.76, 5.29, 13.93], [6.06, 0.78, 13.93], [4.07, 1.66, 14.88], [3.87, 4.5, 15.16], [3.88, 6.98, 15.26], [3.98, 11.2, 15.19], [5.92, 9.29, 16.24], [5.94, 2.56, 16.18], [7.9, 10.35, 17.6], [7.56, 7.68, 17.16], [7.66, 5.31, 17.26], [7.68, 0.68, 17.44], [5.86, 1.69, 18.63], [5.51, 4.36, 17.71], [5.7, 6.79, 18.5], [4.51, 11.8, 19.61], [3.71, 3.04, 18.82], [4.21, 3.81, 33.88], [0.19, 3.17, 33.32], [6.41, 11.08, 33.01], [5.69, 2.0, 32.2], [0.29, 1.06, 31.56], [7.3, 4.02, 30.86], [5.69, 11.95, 30.59], [4.93, 2.86, 29.61], [7.3, 1.95, 29.32], [6.55, 10.89, 28.4], [5.0, 0.92, 28.09], [0.33, 0.91, 27.16], [6.53, 2.83, 26.88], [5.76, 11.82, 25.95], [4.21, 1.85, 25.64], [7.37, 1.79, 24.7], [5.82, 3.81, 24.44], [5.07, 0.82, 23.49], [7.38, 11.71, 23.18], [6.58, 2.73, 22.33], [1.14, 1.77, 21.96], [4.29, 1.83, 21.08], [6.66, 0.77, 20.83], [6.05, 3.89, 19.96], [4.21, 9.82, 33.88], [0.19, 9.17, 33.32], [6.41, 5.07, 33.01], [5.69, 8.0, 32.2], [0.29, 7.06, 31.56], [7.3, 10.02, 30.86], [5.69, 5.95, 30.59], [4.93, 8.86, 29.61], [7.3, 7.96, 29.32], [6.55, 4.89, 28.4], [5.0, 6.92, 28.09], [0.33, 6.91, 27.16], [6.53, 8.83, 26.88], [5.76, 5.82, 25.95], [4.21, 7.85, 25.64], [7.36, 7.83, 24.67], [5.81, 9.84, 24.37], [5.07, 6.82, 23.48], [7.33, 5.75, 23.22], [6.54, 8.75, 22.18], [1.06, 7.76, 21.79], [4.25, 7.71, 20.85], [6.51, 6.59, 20.79], [5.65, 9.65, 19.68], [0.3, 6.81, 33.88], [4.09, 6.17, 33.32], [2.51, 2.07, 33.01], [1.79, 5.0, 32.2], [4.19, 4.06, 31.56], [3.39, 7.02, 30.86], [1.79, 2.95, 30.59], [1.03, 5.86, 29.61], [3.4, 4.95, 29.32], [2.65, 1.89, 28.4], [1.1, 3.92, 28.09], [4.23, 3.91, 27.16], [2.62, 5.83, 26.88], [1.86, 2.82, 25.95], [0.31, 4.85, 25.64], [3.48, 4.85, 24.68], [1.89, 6.83, 24.36], [1.15, 3.82, 23.49], [3.42, 2.74, 23.27], [2.7, 5.84, 22.14], [4.99, 4.72, 22.08], [0.37, 4.7, 21.09], [2.71, 3.77, 20.91], [2.08, 6.84, 19.5], [0.3, 0.81, 33.88], [4.09, 0.17, 33.32], [2.51, 8.07, 33.01], [1.79, 11.0, 32.2], [4.19, 10.06, 31.56], [3.39, 1.02, 30.86], [1.79, 8.95, 30.59], [1.03, 11.87, 29.61], [3.4, 10.96, 29.32], [2.65, 7.89, 28.4], [1.1, 9.92, 28.09], [4.23, 9.91, 27.16], [2.62, 11.83, 26.88], [1.86, 8.82, 25.95], [0.31, 10.85, 25.64], [3.45, 10.79, 24.69], [1.92, 0.83, 24.41], [1.17, 9.79, 23.43], [3.49, 8.72, 23.17], [2.69, 11.76, 22.3], [5.04, 10.78, 21.92], [0.39, 10.73, 20.88], [2.75, 9.72, 20.89], [2.16, 0.82, 19.87]], "largest_force_eV_per_A": 0.055}, "notes_on_the_results": {"warnings": ["The joined cell has rearranged, moving an atom of Si in Pt₂Si₃ by 2.7 Å, and another search could end elsewhere.", "In the joined cell, through much of the slab of Pt₂Si₃, some distances between neighbours have changed by about 0.4 Å beyond any strain, so it may no longer have the structure that is named."]}, "run_times": ["structure search with the learned potential PET-MAD and D3 (176 atoms): 378 s on 16 vCPUs (Intel Xeon).", "r²SCAN+rVV10 relaxation of a slab in our DFT code, 3 runs (80 to 176 atoms): 121 to 429 s each on 16 vCPUs (Intel Xeon).", "r²SCAN+rVV10 single point of a slab in our DFT code, 3 runs (80 to 176 atoms): 103 to 444 s each on 16 vCPUs (Intel Xeon)."]}